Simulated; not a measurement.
{"formula": "Ca2TeI2", "space_group": "R-3m", "property": "electric field gradients and quadrupole couplings", "method": {"name": "r²SCAN+rVV10", "program": "dft", "known_error": "In our tests on 74 crystals, 83 quadrupole couplings of various elements lay typically 10% from the measured ones, and within 25% four times in five, though small ones can be far off."}, "notes": ["The gradients are for atoms at rest. Vzz is the tensor's principal value of largest size. A coupling is the size of eQVzz/h, for the isotope's tabulated quadrupole moment Q (Stone, IAEA, INDC(NDS)-0833, 2021).", "Spin–orbit coupling is left out, which can move the gradients at and beside Te and I. In our tests it moved some heavy elements' by next to nothing, and Bi's in Bi₂Se₃ by over half.", "The remaining notes are on the crystal's structure and ground state.", "The gap in r²SCAN+rVV10 is typically 20 to 30% too narrow, by our tests.", "With spin–orbit coupling a gap in r²SCAN+rVV10 is usually too narrow, so it needn't be nearer the real one than the gap without."], "values": {"sites": {"Ca": {"Vzz_1e21_V_per_m2": 0.082, "asymmetry": 0.0, "isotope": "43Ca", "quadrupole_coupling_size_MHz": 0.08, "highest_NQR_line_MHz": 0.017}, "Te": {"Vzz_1e21_V_per_m2": -0.42, "asymmetry": 0.0}, "I": {"Vzz_1e21_V_per_m2": -1.74, "asymmetry": 0.0, "Vzz_axis": "along c", "isotope": "127I", "quadrupole_coupling_size_MHz": 29.0, "highest_NQR_line_MHz": 8.7}}}, "structure": {"cell": {"a": 4.477, "c": 31.881}, "sites": [["Ca", "6c", 0, 0, 0.3912], ["Te", "3a", 0, 0, 0], ["I", "6c", 0, 0, 0.2203]], "relaxed_in": "r²SCAN+rVV10", "starting_structure": "a calculated one, made by putting other elements into a structure from the Materials Project or the Crystallography Open Database and relaxing it with the learned potential PET-OMat"}, "ground_state": {"method": "r²SCAN+rVV10", "program": "dft", "energy_above_hull_meV_per_atom": 1, "magnetic_order": "none"}, "notes_on_the_results": {"notes": ["By Löwdin's projections, I's p orbital along the axis of Vzz holds 1.82 electrons, and the two across it 1.80 each on average. These counts move charge from anions to cations, so they compare only between sites with like neighbours, and to about 0.03 electron. In our tests an imbalance of under 0.2 electron followed the gradient poorly."]}, "run_times": {"this_property": ["r²SCAN+rVV10 single point with electric field gradients (5 atoms, 338 k-points): 17 s on 4 vCPUs (Intel Xeon).", "r²SCAN+rVV10 single point (5 atoms, 338 k-points): 21 s on 4 vCPUs (Intel Xeon).", "Together these used 2.5 vCPU-minutes."]}}